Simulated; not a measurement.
{"fragment": "cyclo[CH(SiI3)CHCHCHCH]", "formula": "SiC5H5I3", "face": "Mo₃Si(110)", "about": "Part of a network of reactions for the thermal atomic layer deposition of Mo3Si on itself. The slab was cut from the crystal at rev-vdW-DF2's lattice (a = 4.891 Å), and is 6.7 Å thick, with its lowest 44% of atoms held and Si outermost. In rev-vdW-DF2 it had the lowest surface energy of 15 endings of 5 low-index faces that aren't polar, each in its smallest cell, at chemical potentials midway between those of the film's equilibria with its two neighbouring solids. In rev-vdW-DF2's tests of this slab with Cl, CO and an adatom, a finer k-mesh than the energies' moved an energy of adsorption by up to 0.008 eV (0.5%), a wider cell (where the site was the same) by 0.005 eV (0.3%), and more held layers by 0.05 eV (3.1%), where the percentages are of those energies' mean size.", "method": "Plane-wave PAW DFT. rev-vdW-DF2 made the structures and vibrations, from starts that learned potentials proposed, and r²SCAN+rVV10, optB88-vdW and RPBE are single points on those structures. optB88-vdW is close kin to rev-vdW-DF2, so their agreement shows little, and RPBE has no dispersion, so it binds large fragments too weakly. A star marks what is adsorbed. Each fragment is alone in its cell on a clean face, where a film that grows is crowded and rough. Energies are electronic, with no zero-point energy unless they say so. The slab is Mo48Si24, with its lowest 32 atoms held, in a cell of 1.35 nm² by 25 Å, with a dipole correction. Its k-mesh is 2×2 shifted for structures and 3×3 shifted for energies, which are extrapolated from a Gaussian smearing of 0.2 eV. Each energy had a search for lower electronic states. rev-vdW-DF2's also tested for a magnet, and the other methods have spin only where it found one. Free molecules and solids were relaxed in rev-vdW-DF2 too, in cells and meshes of their own, and each method has one cutoff for them and the slab. Atoms count as bonded within 1.22 times the sum of their covalent radii plus 0.1 Å, and hollows of different stacking aren't told apart. Wavenumbers are with the slab held still, so by the reduced mass the stretch of a bond to one of its atoms is too low, by up to about half where that atom is much the lighter.", "search": "The learned potential PET-MAD relaxed 112 starts, which were made by bringing the free molecule down onto the face, and as that could put its centre on the slab, 72 more that were docked. It then tried 96 changes to the lowest. Another learned potential relaxed 144 more starts. DFT relaxed 3 of the proposed structures.", "known_errors": ["Against 9 binding energies of H, O and small molecules on Ru, Rh and Ir, derived from measurements, the mean absolute error was 0.33 eV (29% of the mean size) in rev-vdW-DF2, 0.49 (43%) in r²SCAN+rVV10, 0.33 (29%) in optB88-vdW and 0.29 (25%) in RPBE. In rev-vdW-DF2, all of them were too strong. RPBE's error is mostly that of NH₃ and two alkanes, which it binds too weakly or not at all. In rev-vdW-DF2, 7 differences between them of over 0.2 eV (0.61 on average) were 25% off, and 100% had the right sign. So rev-vdW-DF2 missed our pass mark (0.2 eV and 25%, with differences under 50% off and 85% right in sign). Trends between faces are barely tested. No measured case had a halogen, a precursor or a large ligand, or was on Mo or a compound.", "A random 75 early fragments were searched again, about three times as hard and from another seed. In rev-vdW-DF2 that found a state over 0.1 eV lower (3% of a mean formation energy) in 6 of them, by at most 0.8 eV. The larger ones among them had had about 50 to 65 starts on PET-MAD, where later ones have 112."], "first_starts_that_became_something_else_on_PET-MAD": {"cyclo[CH(SiI2)CHCHCHCH]* + I*": 5}, "adsorption_energy_eV": {"reaction": "cyclo[CH(SiI3)CHCHCHCH](g) → cyclo[CH(SiI3)CHCHCHCH]*", "rev-vdW-DF2": -2.36, "r²SCAN+rVV10": -2.31, "optB88-vdW": -2.37, "RPBE": -0.58, "range": "1.79 eV, 94% of their mean size (0.06 eV without RPBE)", "signs": "agree"}, "formation_energy_eV": {"reaction": "3 HI(g) + SiH4(g) + 5 CH4(g) → cyclo[CH(SiI3)CHCHCHCH]* + 11 H2(g)", "rev-vdW-DF2": 1.45, "r²SCAN+rVV10": 2.18, "optB88-vdW": 1.34, "RPBE": 4.29, "range": "2.95 eV, 127% of their mean size (0.84 eV without RPBE)", "signs": "agree"}, "desorption": {"about": "Whole, by detailed balance with an ideal gas, assuming that every collision sticks with no barrier, on 15 sites a nm². It may react sooner. The adsorbate's atoms vibrate harmonically on a rigid slab, with imaginary modes and those under 50 cm⁻¹ raised to that, which understates the entropy of what is loosely bound.", "°C": [200, 300, 400], "rev-vdW-DF2_zero_point_change_on_adsorbing_eV": -0.0, "free_energy_of_adsorption_at_10_Pa_eV": {"rev-vdW-DF2": [-0.9, -0.61, -0.32], "r²SCAN+rVV10": [-0.84, -0.55, -0.26], "optB88-vdW": [-0.91, -0.61, -0.32]}, "log10_rate_constant_per_s": {"rev-vdW-DF2": [-6.0, -1.8, 1.1], "r²SCAN+rVV10": [-5.4, -1.3, 1.5], "optB88-vdW": [-6.1, -1.9, 1.1], "range": [0.7, 0.6, 0.4]}, "unbound_at_this_structure_or_too_weakly_bound_for_a_rate_in": ["RPBE"]}, "in_rev-vdW-DF2": {"bonded": "I to 1 Mo (×3); Si to 1 Si", "bonds_to_the_slab_Å": {"I1–Mo(s)": [2.97], "Si2–Si(s)": [2.46], "I3–Mo(s)": [2.85], "I4–Mo(s)": [2.86]}, "own_bonds_Å": {"I1–Si2": 2.64, "Si2–I3": 2.71, "Si2–I4": 2.82, "Si2–C5": 1.99, "C5–C7": 1.49, "C7–C9": 1.37, "C9–C11": 1.44, "C5–C13": 1.47, "C11–C13": 1.37}, "bader_charge_e": -0.51, "bader_charges_e": {"I1": -0.36, "Si2": 1.09, "I3": -0.34, "I4": -0.38, "C5": -0.55, "C7": -0.1, "C9": -0.03, "C11": -0.03, "C13": -0.05}, "work_function_eV": {"clean": 4.7, "with_it": 4.42}, "d_band_centre_of_the_bonded_atoms_when_clean_eV": -0.28, "largest_move_of_a_slab_atom_Å": 0.14, "wavenumbers_cm-1": "25 37 40 49 72 76 81 82 93 98 100 114 127 166 172 225 279 414 558 647 709 745 808 811 875 895 915 944 997 1026 1075 1103 1210 1281 1377 1421 1524 3022 3108 3118 3130 3138", "poses_and_their_eV_above_it_on_the_structures_mesh": [["I to 1 Mo (×3); Si to 1 Si", 0.0], ["I to 1 Mo (×3); Si to 1 Si", 0.08]], "structure_Å": "I1 0.00 0.00 2.50; Si2 1.49 2.18 2.52; I3 -0.64 3.83 2.26; I4 3.85 0.66 2.27; C5 2.02 2.64 4.38; H6 2.53 1.74 4.75; C7 2.83 3.83 3.98; H8 3.76 3.78 3.42; C9 2.19 4.95 4.42; H10 2.50 5.98 4.24; C11 1.02 4.56 5.17; H12 0.31 5.25 5.64; C13 0.92 3.19 5.17; H14 0.14 2.59 5.63; Mo(s) 0.11 0.14 -0.47; Si(s) 1.69 2.36 0.08; Mo(s) -0.71 3.27 -0.53; Mo(s) 3.34 0.40 -0.53"}, "run_times": ["a search for a fragment's poses with the learned potential PET-MAD (86 atoms): 947 s on 16 vCPUs (AMD EPYC).", "relaxations with a learned potential, and not DFT (86 atoms): 34 s on one shared H100.", "rev-vdW-DF2 relaxation of a slab, 4 runs (72 to 86 atoms): 31 to 405 s each on 16 vCPUs (AMD EPYC, Intel Xeon).", "rev-vdW-DF2 single point on a slab, with a search for lower electronic states, 3 runs (72 to 86 atoms): 15 to 285 s each on 16 vCPUs (AMD EPYC).", "r²SCAN+rVV10 single point on a slab, with a search for lower electronic states, 2 runs (72 to 86 atoms): 108 to 750 s each on 16 vCPUs (AMD EPYC, Intel Xeon).", "optB88-vdW single point on a slab, with a search for lower electronic states, 2 runs (72 to 86 atoms): 43 to 65 s each on 16 vCPUs (AMD EPYC).", "RPBE single point on a slab, with a search for lower electronic states, 2 runs (72 to 86 atoms): 35 to 57 s each on 16 vCPUs (AMD EPYC).", "rev-vdW-DF2 force constants of an adsorbate by finite differences in the DFT code, 3 runs (86 atoms): 393 to 1,106 s each on 16 vCPUs (AMD EPYC, Intel Xeon)."]}